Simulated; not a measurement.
{"formula": "MnSnTe4", "space_group": "P2/m", "property": "magnetic ground state among collinear orders", "method": {"name": "r²SCAN+rVV10", "program": "dft", "known_error": "On metals of V to Ni other than oxides and halides in our tests, it told rightly whether a magnet has a net moment or is an antiferromagnet in 82 of 96, made strong magnets' net moments 14% too large on average, and gave moments to 13 of 22 that have no magnetic order. Its competing phases and elements may have used any of our builds. Put on one zero, their energies agreed within 0.13 meV per atom in nine of ten, but about one magnetic run in fifty ended in another state."}, "notes": ["The moments are spins alone, and a site's is that within a sphere whose radius is about 0.4 of its atom's shortest bond.", "A label such as Te1 counts that element's sites, in the structure's order.", "The values with spin–orbit coupling rest on a further run, with no atom moved and the spins started along c. All the others leave it out.", "The polarisation is averaged over about 0.1 eV.", "Moments that are too large can reverse the polarisation's sign, as they do in iron.", "In our tests, without rVV10, r²SCAN made most magnetic metals' net moments too large, a few by over half. A weak moment can be several times too large, and even a large one may not be real."], "caution": "Some of these results are doubtful; see the notes after them.", "structure": {"cell": {"a": 6.679, "b": 3.988, "c": 7.056, "beta": 109.55}, "sites": [["Mn", "1a", 0, 0, 0], ["Sn", "1f", 0, 0.5, 0.5], ["Te", "2m", 0.264, 0, 0.7768], ["Te", "2n", 0.2513, 0.5, 0.2275]], "relaxed_in": "r²SCAN+rVV10", "starting_structure": "a calculated one from the Alexandria database"}, "values": {"magnetic_order": "ferromagnetic", "kind_of_order_is_decided_in_this_method": true, "net_moment_μB_per_formula_unit": 3.02, "magnetisation_T": 0.2, "site_moments_μB": {"Mn": 3.66, "Te1": -0.08, "Te2": -0.17}, "spin_polarisation_at_fermi_level_percent": 36, "with_spin_orbit": {"sizes_of_spin_moments_μB": {"Mn": 3.68, "Te": 0.12}, "net_spin_moment_μB_per_formula_unit": 3.06}, "without_it_on_the_same_k_points": {"sizes_of_spin_moments_μB": {"Mn": 3.65, "Te": 0.13}, "net_spin_moment_μB_per_formula_unit": 2.95}, "list_of_orders": [{"order": "parallel spins", "energy_meV_per_magnetic_atom": 0}, {"order": "spins opposed in none of the Mn–Mn pairs at 3.99 Å, all at 6.65 Å and none at 7.07 Å", "energy_meV_per_magnetic_atom": 11.5}, {"order": "spins opposed in none of the Mn–Mn pairs at 3.99 Å, none at 6.65 Å and half at 7.07 Å", "energy_meV_per_magnetic_atom": 14.4}, {"order": "spins opposed in none of the Mn–Mn pairs at 3.99 Å, none at 6.65 Å and all at 7.07 Å", "energy_meV_per_magnetic_atom": 30}, {"order": "spins opposed in all of the Mn–Mn pairs at 3.99 Å, all at 6.65 Å and all at 7.07 Å", "energy_meV_per_magnetic_atom": 38}]}, "ground_state": {"method": "r²SCAN+rVV10", "program": "dft", "energy_above_hull_meV_per_atom": 55}, "notes_on_the_results": {"notes": ["By their coarse meshes of k-points, the list's energies can be several meV off.", "This is the lowest state found from nine collinear starts. The list's distances and energies, per Mn, are from rougher runs with fewer k-points, on the structure relaxed from parallel spins. With the two compared states relaxed and with the full k-points, the best other state lies 8.1 meV per Mn higher. The list leaves out further states, from +40 up."]}}